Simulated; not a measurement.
{"formula": "Ti8VSb2", "space_group": "Immm", "property": "magnetic ground state among collinear orders", "method": {"name": "r²SCAN", "program": "dft", "known_error": "On metals of V to Ni other than oxides and halides in our tests, it told rightly whether a magnet has a net moment or is an antiferromagnet in 82 of 96, made strong magnets' net moments 14% too large on average, and gave moments to 13 of 22 that have no magnetic order. Its competing phases and elements may have used any of our builds. Put on one zero, their energies agreed within 0.13 meV per atom in nine of ten, but about one magnetic run in fifty ended in another state."}, "notes": ["The moments are spins alone, and a site's is that within a sphere whose radius is about 0.4 of its atom's shortest bond.", "A label such as Ti1 counts that element's sites, in the structure's order.", "The values with spin–orbit coupling rest on a further run, with no atom moved and the spins started along c. All the others leave it out.", "Plain r²SCAN's moments in the antiferromagnetic metals that we tested were about right where the measured ones are large, but 1 to 2 μB too high where those are about 2 μB or less. Plain r²SCAN also gives moments, small or large, to many metals that have no magnetic order."], "caution": "Some of these results are doubtful; see the notes after them.", "structure": {"cell": {"a": 4.709, "b": 6.238, "c": 13.158}, "sites": [["Ti", "4g", 0, 0.2564, 0], ["Ti", "4i", 0, 0, 0.1679], ["Ti", "8l", 0, 0.2316, 0.3678], ["V", "2b", 0, 0.5, 0.5], ["Sb", "4j", 0.5, 0, 0.3123]], "relaxed_in": "r²SCAN", "starting_structure": "a calculated one from the Alexandria database"}, "values": {"magnetic_order": "antiferromagnetic", "kind_of_order_is_decided_in_this_method": true, "net_moment_μB_per_formula_unit": 0.0, "site_moments_μB": {"Ti1": [0.2, -0.2], "Ti2": [0.64, -0.64], "Ti3": [0.09, -0.09], "V": [0.54, -0.54]}, "with_spin_orbit": {"sizes_of_spin_moments_μB": {"Ti": {"from": 0.1, "to": 0.64}, "V": 0.51}}, "without_it_on_the_same_k_points": {"sizes_of_spin_moments_μB": {"Ti": {"from": 0.1, "to": 0.64}, "V": 0.52}}, "list_of_orders": [{"order": "the ground state's order (spins opposed in all of the Ti1–V pairs at 2.84 Å, none of the Ti2–Ti2 pairs at 4.41 Å and all at 4.47 Å)", "energy_meV_per_magnetic_atom": -7.2}, {"order": "spins opposed in all of the Ti3–V pairs at 2.43 Å, all of the Ti1–V pairs at 2.84 Å, none of the Ti2–Ti2 pairs at 4.41 Å and half at 4.47 Å (0.6 μB on V)", "energy_meV_per_magnetic_atom": -5.8}, {"order": "spins opposed in all of the Ti2–Ti2 pairs at 4.41 Å and all at 4.47 Å (0.7 μB on only 1/4 of the Ti and no moment on V)", "energy_meV_per_magnetic_atom": -3.2}, {"order": "spins opposed in all of the Ti1–V pairs at 2.84 Å, none of the Ti2–Ti2 pairs at 4.41 Å and none at 4.47 Å", "energy_meV_per_magnetic_atom": 0}]}, "ground_state": {"method": "r²SCAN", "program": "dft", "energy_above_hull_meV_per_atom": 79}, "notes_on_the_results": {"notes": ["By their coarse meshes of k-points, the list's energies can be several meV off.", "Spins are opposed in all of the Ti2–V pairs at 3.23 Å and in none of the Ti2–Ti2 pairs at 4.42 Å. The spins form alternating (100) layers, 2.4 Å apart.", "This is the lowest state found from 20 collinear starts. The list's distances and energies, per magnetic atom, are from rougher runs with fewer k-points, on the structure relaxed from parallel spins. With the two compared states relaxed and with the full k-points, this state lies 8.3 meV per magnetic atom below the state that parallel spins led to. Some spins of a parallel start turned over by themselves, so there is no relaxed parallel state to compare with. The list leaves out further states, from −0.9 up. The atoms that count as magnetic here are 1/4 of the Ti and all of the V."]}}